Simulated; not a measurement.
{"formula": "Y2NiGe", "space_group": "P2_1/m", "property": "Bader charges", "method": {"name": "r²SCAN, with Bader's analysis of the density", "program": "our DFT code", "known_error": "In our tests on over 100 crystals, our DFT code's and VASP's mean charges of an element differed by 0.01 e in the median, and by about 0.3 e at most, in perchlorates, where our DFT code's match a calculation with all the electrons."}, "notes": ["A Bader charge is not an oxidation state: in a salt it's usually smaller, and in an alloy it also counts how the atoms share the space.", "Our own script averages the atoms' charges, and gives any maximum of the density on a bond between two like atoms of a non-metal or metalloid to those atoms.", "Electrons between the atoms, as in an electride, count as an atom's unless the density has a maximum there."], "values": {"mean_charges_e": {"Y": 1.59, "Ni": -1.45, "Ge": -1.73}, "mean_basin_volumes_Å3": {"Y": 16.8, "Ni": 24.0, "Ge": 29.3}}, "structure": {"cell": {"a": 5.802, "b": 4.128, "c": 7.734, "beta": 110.16}, "sites": [["Y", "2e", 0.2219, 0.25, 0.4458], ["Y", "2e", 0.2241, 0.25, 0.9121], ["Ni", "2e", 0.6289, 0.25, 0.2829], ["Ge", "2e", 0.6603, 0.25, 0.791]], "relaxed_in": "r²SCAN", "starting_structure": "a calculated one from the Alexandria database"}, "ground_state": {"method": "r²SCAN", "program": "our DFT code", "energy_above_hull_meV_per_atom": 35, "magnetic_order": "none"}, "run_times": {"this_property": ["Our DFT code, r²SCAN single point with Bader charges (8 atoms, 528 k-points): 18 s on 16 vCPUs (AMD EPYC)."]}}